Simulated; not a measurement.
{"formula": "PbIBr", "space_group": "Pnma", "property": "band gap under pressure", "method": {"name": "r²SCAN+rVV10, from cells of slightly less and more volume with the shape and atoms relaxed, at 0 K", "program": "dft", "known_error": "In our tests of r²SCAN on nine mostly stiff crystals without moments, the gap's dE/d ln V was on average 1.0 eV from the measured one and its dE/dP 7 meV per GPa, though a soft crystal's error per GPa can be many times that."}, "notes": ["The slopes leave out spin–orbit coupling, which can change them.", "The remaining notes are on the crystal's structure and ground state.", "Without spin–orbit coupling, the gap in r²SCAN+rVV10 of a halide of Tl or Pb is typically about 10% too narrow.", "With spin–orbit coupling a gap in r²SCAN+rVV10 is usually too narrow, so it needn't be nearer the real one than the gap without."], "caution": "Some of these results are doubtful; see the notes after them.", "structure": {"cell": {"a": 8.664, "b": 4.443, "c": 10.485}, "sites": [["Pb", "4c", 0.1639, 0.25, 0.1546], ["I", "4c", 0.0004, 0.25, 0.6708], ["Br", "4c", 0.3428, 0.25, 0.4464]], "relaxed_in": "r²SCAN+rVV10", "starting_structure": "a calculated one from the Materials Project"}, "values": {"gap_slope_with_pressure_meV_per_GPa": -89.2, "gap_slope_with_log_volume_eV": 1.68, "least_direct_gap_slope_with_log_volume_eV": null, "hydrostatic_bulk_modulus_GPa": 18.8}, "ground_state": {"method": "r²SCAN+rVV10", "program": "dft", "energy_above_hull_meV_per_atom": 0, "band_gap_eV": 2.84, "band_gap_with_spin_orbit_eV": 2.09, "magnetic_order": "none"}, "notes_on_the_results": {"notes": ["With 2% less and more volume (steps of 0.02 in ln V), and the shape and atoms relaxed, the pressure changes by +0.41 and −0.34 GPa, which is a bulk modulus of 18.8 GPa. Each 1% of volume changes a by 0.39%, b by 0.13% and c by 0.48%.", "The r²SCAN+rVV10 gap changes by −32 meV when squeezed and by +35 meV when stretched, so dE/d ln V is 1.68 eV and dE/dP is −89.2 meV per GPa.", "The least direct gap changes by −72 meV when squeezed and by +25 meV when stretched. Those make no single slope. The squeezed side alone gives a dE/d ln V of 3.58 eV and the stretched side 1.25, and neither counts as a result."]}, "run_times": {"this_property": ["r²SCAN+rVV10 relaxation in a fixed cell, 8 runs (12 atoms, 108 k-points): from 13 s (2 steps) to 27 s (5 steps) on 16 vCPUs (AMD EPYC), summing to 2.8 min.", "r²SCAN+rVV10 single point with band energies, 3 runs (12 atoms, 45 k-points, bands at 52 k-points): 8 to 11 s each on 16 vCPUs (AMD EPYC), summing to 28 s.", "Together these used 52 vCPU-minutes."]}}